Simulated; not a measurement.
{"formula": "ErZn2", "space_group": "Imma", "property": "surface energy and work function", "of": {"face": "(0 1 1)", "termination": "ErZn, with Zn at 0.82 Å beneath it as cut"}, "method": {"name": "r²SCAN on a slab", "program": "our DFT code", "known_error": "In our r²SCAN tests, work functions were 0.2 eV too low on average and up to 0.7 (37 faces of 16 crystals), and five elements' mean surface energies within 21% of measurement; compounds' are untested."}, "notes": ["The surface stress is rough: in our test on one face of a metal, it went from 0.8 to 1.9 N/m with the mesh and the thickness.", "The cut breaks 26.7 Er–Zn (3.06 to 3.16 Å), 4.5 Er–Er (3.50 Å) and 4.5 Zn–Zn (2.55 Å) bonds per nm², for the two new faces together.", "The slab is bare and stoichiometric. A learned potential (PET-OMat) chose its cut and starting positions, from which r²SCAN relaxed it. A reconstruction may have been missed, and no other thickness was tried.", "The remaining notes are on the crystal's structure and ground state.", "Er is calculated as trivalent, with its 4f electrons held in the core, so their moment and levels are left out. Its PAW file is pslibrary's, regenerated with an added f projector that was set by agreement with VASP."], "caution": "The crystal's structure or ground state is in some doubt; see the notes after the results.", "values": {"surface_energy_J_per_m2": 1.15, "work_function_eV": 3.48, "tensile_surface_stress_averaged_over_directions_N_per_m": 0.8, "outer_atoms_move_out_from_slab_middle_A": {"Er": -0.05, "Zn": -0.21}}, "structure": {"cell": {"a": 4.389, "b": 6.957, "c": 7.489}, "sites": [["Er", "4e", 0, 0.25, 0.0277], ["Zn", "8h", 0, 0.0415, 0.666]], "relaxed_in": "r²SCAN", "starting_structure": "a calculated one from the Materials Project", "slab": {"atoms": 18, "thickness_A": 15.3, "surface_cell": {"a": 4.39, "b": 5.56, "gamma": 66.8}}}, "ground_state": {"method": "r²SCAN", "program": "our DFT code", "energy_above_hull_meV_per_atom": 0, "magnetic_order_without_4f_moments": "none"}, "notes_on_the_results": {"notes": ["The remaining notes are on the crystal's structure and ground state.", "Learned potentials relaxed some other structures of this formula and put them higher, and DFT didn't calculate them, so one may still be lower."]}, "run_times": {"this_property": ["The learned potential PET-OMat, first guess at the structure, which DFT may not use (6 atoms): 7 s on 4 vCPUs (Intel Xeon).", "The learned potential PET-OMat, screening and relaxations of candidate slabs, 3 runs (at most 112 atoms): from 34 s (1 face) to 3.8 min (12 faces) on 16 vCPUs (AMD EPYC), summing to 5.5 min.", "Our DFT code, r²SCAN relaxation in a fixed cell, 4 runs (cell with vacuum): from 25 s (18 atoms, 81 k-points, 5 steps) to 37 s (24 atoms, 49 k-points, 4 steps) on 16 vCPUs (AMD EPYC), summing to 2.0 min.", "Our DFT code, r²SCAN single point, 7 runs: from 16 s (6 atoms, 1,800 k-points) to 61 s (24 atoms, 100 k-points, cell with vacuum) on 16 vCPUs (AMD EPYC), summing to 3.5 min.", "Together these used 3.0 vCPU-hours.", "These runs were for 4 cuts of its faces together."]}}